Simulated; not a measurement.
{"formula": "La2YRh4As3", "space_group": "P-4m2", "property": "electric field gradients and quadrupole couplings", "method": {"name": "r²SCAN", "program": "dft", "known_error": "In our tests on 74 crystals, 83 quadrupole couplings of various elements lay typically 10% from the measured ones, and within 25% four times in five, though small ones can be far off."}, "notes": ["The gradients are for atoms at rest. Vzz is the tensor's principal value of largest size. A coupling is the size of eQVzz/h, for the isotope's tabulated quadrupole moment Q (Stone, IAEA, INDC(NDS)-0833, 2021). A site's number counts its element's sites in the structure's order."], "caution": "Some of these results are doubtful; see the notes after them.", "values": {"sites": {"La": {"Vzz_1e21_V_per_m2": 4.87, "asymmetry": 0.05, "isotope": "139La", "quadrupole_coupling_size_MHz": 24.3, "highest_NQR_line_MHz": 5.2}, "Y": {"Vzz_1e21_V_per_m2": 6.75, "asymmetry": 0.0}, "Rh1": {"Vzz_1e21_V_per_m2": -6.68, "asymmetry": 0.0}, "Rh2": {"Vzz_1e21_V_per_m2": -2.44, "asymmetry": 0.0}, "Rh3": {"Vzz_1e21_V_per_m2": 17.8, "asymmetry": 0.07}, "As1": {"Vzz_1e21_V_per_m2": 12.6, "asymmetry": 0.0, "Vzz_axis": "along c", "isotope": "75As", "quadrupole_coupling_size_MHz": 94.4, "highest_NQR_line_MHz": 47.2}, "As2": {"Vzz_1e21_V_per_m2": -4.54, "asymmetry": 0.58, "Vzz_axis": "along c (towards a neighbouring Rh)", "isotope": "75As", "quadrupole_coupling_size_MHz": 34.2, "highest_NQR_line_MHz": 18.0}}}, "structure": {"cell": {"a": 4.144, "c": 11.469}, "sites": [["La", "2g", 0, 0.5, 0.2716], ["Y", "1a", 0, 0, 0], ["Rh", "1c", 0.5, 0.5, 0.5], ["Rh", "1d", 0, 0, 0.5], ["Rh", "2g", 0, 0.5, 0.8379], ["As", "1b", 0.5, 0.5, 0], ["As", "2g", 0, 0.5, 0.6243]], "relaxed_in": "r²SCAN", "starting_structure": "a calculated one from the Alexandria database"}, "ground_state": {"method": "r²SCAN", "program": "dft", "energy_above_hull_meV_per_atom": 88, "magnetic_order": "none"}, "notes_on_the_results": {"notes": ["By Löwdin's projections, As1's p orbital along the axis of Vzz holds 1.21 electrons, and the two across it 1.33 each on average; As2's p orbital along the axis of Vzz holds 1.22 electrons, and the two across it 1.17 each on average. These counts move charge from anions to cations, so they compare only between sites with like neighbours, and to about 0.03 electron. In our tests an imbalance of under 0.2 electron followed the gradient poorly.", "At La, Y, Rh1, Rh2 and Rh3, a coarser mesh of k-points may change the gradient by up to a quarter, or by 0.04 × 10²¹ V/m² where it is small."]}, "run_times": {"this_property": ["r²SCAN single point with electric field gradients, 2 runs (10 atoms): 23 s (968 k-points) and 44 s (1,960 k-points) on 16 vCPUs (Intel Xeon).", "r²SCAN single point (10 atoms, 432 k-points): 66 s on 4 vCPUs (Intel Xeon).", "Together these used 22 vCPU-minutes."]}}